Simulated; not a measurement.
{"formula": "FeTi3Sn2(PO4)6", "space_group": "P1", "property": "effective masses", "method": {"name": "r²SCAN+U without spin–orbit coupling or phonons, as the bare bands' conductivity masses, averaged over each edge's carriers at 300 K", "program": "The DFT code and BoltzTraP2 26.3.1"}, "notes": ["A carrier's mass is the harmonic mean over directions.", "The distance to the next band is the least at one k-point, among the states within 0.1 eV of the edge.", "A density-of-states mass is that of one band with both spins which would hold as many carriers.", "The moments are held in their order, which a real crystal may have lost at 300 K. Another order, even of nearly the same energy, can halve or double a heavy mass.", "Values are capped at 50 mₑ. A heavier mass is only rough, and the interpolation's noise can make it far too light.", "These masses can depend strongly on the U, and with the same U two codes differed by a quarter in one of our tests. Real carriers in such a crystal may hop as small polarons, which are left out.", "Coordinates of k are in the reciprocal axes of the conventional cell.", "The remaining notes are on the crystal's structure and ground state.", "In our tests on oxides, the gap in r²SCAN with a U missed measured ones by 0.5 eV on average, and was about as often too wide as too narrow.", "r²SCAN+U can choose the wrong magnetic order, or give one to a crystal that really has none.", "With a U, an order of the d orbitals can distort a crystal far more than it really does."], "caution": "Some of these results are doubtful; see the notes after them.", "values": {"electron_mass_mₑ": "over 50", "electron_masses_by_direction_mₑ": {"at 15° from c": "over 50", "at 20° from the normal to the bc plane": "over 50", "at 14° from b": "over 50"}, "electron_density_of_states_mass_mₑ": 23, "effective_density_of_conduction_states_at_300_K_per_cm3": 2.7e+21, "conduction_bottom_at": "zone-boundary point k = (0, 0.5, −0.5)", "distance_to_the_next_conduction_band_of_its_spin_eV": 0.0, "distance_to_the_conduction_bottom_of_the_other_spin_eV": 0.02, "hole_mass_mₑ": "over 50", "hole_masses_by_direction_mₑ": {"at 6° from a": "over 50", "at 12° from [01−1]": "over 50", "at 17° from [111]": "over 50"}, "hole_density_of_states_mass_mₑ": 12, "effective_density_of_valence_states_at_300_K_per_cm3": 1e+21, "valence_top_at": "zone-boundary point k = (0, 0, 0.5)", "distance_to_the_next_valence_band_of_its_spin_eV": 1.93, "distance_to_the_valence_top_of_the_other_spin_eV": 1.53}, "structure": {"cell": {"a": 8.374, "b": 8.376, "c": 9.143, "alpha": 90.04, "beta": 117.13, "gamma": 119.96}, "sites": [["Fe", "1a", 0, 0, 0], ["Ti", "1a", 0.0244, 0.5127, 0.5374], ["Ti", "1a", 0.6107, 0.3056, 0.9181], ["Ti", "1a", 0.6307, 0.8163, 0.4467], ["Sn", "1a", 0.2641, 0.1332, 0.3976], ["Sn", "1a", 0.3534, 0.6774, 0.029], ["P", "1a", 0.1038, 0.4172, 0.2267], ["P", "1a", 0.1111, 0.2061, 0.733], ["P", "1a", 0.5246, 0.9062, 0.7315], ["P", "1a", 0.5404, 0.1235, 0.2286], ["P", "1a", 0.8099, 0.6882, 0.2271], ["P", "1a", 0.8231, 0.619, 0.732], ["O", "1a", 0.0037, 0.8024, 0.8784], ["O", "1a", 0.0697, 0.2033, 0.8771], ["O", "1a", 0.0732, 0.2189, 0.2056], ["O", "1a", 0.1226, 0.4769, 0.3932], ["O", "1a", 0.1492, 0.3889, 0.6796], ["O", "1a", 0.2884, 0.7614, 0.6778], ["O", "1a", 0.307, 0.1973, 0.7811], ["O", "1a", 0.3255, 0.571, 0.2466], ["O", "1a", 0.3526, 0.134, 0.2082], ["O", "1a", 0.4916, 0.9212, 0.2475], ["O", "1a", 0.5366, 0.8866, 0.5662], ["O", "1a", 0.5582, 0.1425, 0.0705], ["O", "1a", 0.58, 0.1105, 0.7791], ["O", "1a", 0.6529, 0.5133, 0.0686], ["O", "1a", 0.6648, 0.4687, 0.7775], ["O", "1a", 0.6712, 0.8683, 0.8753], ["O", "1a", 0.6763, 0.7564, 0.2475], ["O", "1a", 0.6805, 0.6532, 0.5678], ["O", "1a", 0.7479, 0.2698, 0.3948], ["O", "1a", 0.9143, 0.0292, 0.5682], ["O", "1a", 0.9146, 0.6453, 0.3926], ["O", "1a", 0.9172, 0.5303, 0.6791], ["O", "1a", 0.9271, 0.4163, 0.0689], ["O", "1a", 0.9876, 0.8561, 0.2067]], "relaxed_in": "r²SCAN+U (U = 2.5 eV on Fe and 1.4 eV on Ti)", "starting_structure": "a calculated one from the Materials Project"}, "ground_state": {"method": "r²SCAN+U", "program": "dft", "energy_above_hull_meV_per_atom": 5, "magnetic_order": "ferromagnetic", "kind_of_order_is_decided_in_this_method": false}, "notes_on_the_results": {"notes": ["The conduction band comes within 0.02 eV of its bottom at the zone-boundary point k = (0, 0, 0.5) too.", "Electrons, whose edge lies at the zone-boundary point k = (0, 0.5, −0.5): 83 mₑ at 15° from c, 100 at 20° from the normal to the bc plane and 120 at 14° from b, with a harmonic mean of 99. Their band comes within 0.02 eV of that edge at the zone-boundary point k = (0, 0, 0.5), where the gap counts as direct. Their density-of-states mass, that of one band with both spins which would hold as many carriers as all their valleys do, is 22.7 mₑ. At the edge's own wavevector, the next band of its spin lies 0.06 eV higher. Among the states within 0.1 eV of the edge, that vertical distance falls to zero. The other spin's edge lies about 0.02 eV higher.", "Holes, whose edge lies at the zone-boundary point k = (0, 0, 0.5): 130 mₑ at 6° from a, 160 at 12° from [01−1] and 260 at 17° from [111], with a harmonic mean of 170. Their density-of-states mass, that of one band with both spins which would hold as many carriers as all their valleys do, is 11.7 mₑ. At the edge's own wavevector, the next band of its spin lies 1.94 eV lower. Among the states within 0.1 eV of the edge, that vertical distance falls to about 1.93 eV. The other spin's edge lies about 1.53 eV lower.", "The interpolation failed our checks on a uniform k-mesh of 125 points, so these masses are from one of 343, with any finer points near the band edges.", "The remaining notes are on the crystal's structure and ground state.", "The crystal's structure is within 0.1 Å of space group R3.", "The crystal's relaxation began in space group R3 with 36 atoms in the primitive cell, and didn't keep that symmetry.", "The magnetic order is undecided, since the lowest states are too close to rank with confidence. The spins lie 8.4 Å or more apart and hardly couple, so they would be paramagnetic at all but the lowest temperatures."], "on_the_method": {"known_error": "We have no test on magnets or on bands as narrow as its electrons' and holes', whose masses depend strongly on the functional and the U, and whose real carriers often hop as small polarons."}}, "run_times": {"this_property": ["r²SCAN+U single point with band energies, 11 runs (36 atoms, 80 k-points, spin-polarised): from 79 s (bands at 1 k-point) to 5.8 min (bands at 320 k-points) on 16 vCPUs (AMD EPYC), summing to 40 min.", "BoltzTraP2, band interpolation and Boltzmann transport, 2 runs (36 atoms, 15 bands): 5 s (109 irreducible k-points) and 9 s (537 irreducible k-points) on 4 vCPUs (AMD EPYC).", "Together these used 11 vCPU-hours."]}}